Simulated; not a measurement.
{"film": "amorphous InGaZnO₄ of low density (4.75 g/cm³)", "defect": "one N in place of an O", "series": "N atoms in place of O in amorphous InGaZnO₄ of low density (4.75 g/cm³), from site to site", "method": "Plane-wave PAW DFT in our DFT code, at the one k-point (¼, ¼, ¼) and at the film's own fixed lattice. r²SCAN found the structures, with the middle of a smooth cutoff at 330 eV in the searches and then at 540 eV. HSE06, DD-PBE0 and HISS are single points at those structures, at 510 eV. DD-PBE0 has 1/ε∞ = 0.337 of exact exchange, by the film's calculated ε∞, and HISS is a double range-separated hybrid. An even number of electrons was relaxed without spin, and then tested for a lower magnetic state in r²SCAN, but not in the hybrids. \"HSE06, relaxed\" is no single point, but has each structure converged again in HSE06. At each charge DFT relaxed starting structures about the site. Where a first round of those gave a form of the wanted sort, with an even number of electrons, a learned potential proposed more. The lowest form of that sort was taken, which needn't be the lowest in the cell. Where hops were searched, it then settled, step by step, into any lower minimum that it reaches with its charge kept, either over less than 0.2 eV or, if that minimum is no hop away, by a way no higher than its lowest hop. The film wasn't annealed about it. At −1 it's the ion N³⁻ at the chosen O's site, or within 2.5 Å of it. At 0 that N has one hole, and at +1 it's bonded to a neighbouring O, wherever the two then lie. A lone N with two holes, or one that is bonded to several O, wasn't searched. A single hole counts as trapped if two atoms have at least 0.45 of its spin in r²SCAN, by Hirshfeld's moments. r²SCAN tends to spread a hole, and to distort the film too little about it. It may find none where a hybrid would, and the hybrids' single points may bind one too weakly. That, or a missed form, would make the correlation energy U too low. A formation energy has the Fermi level at the same method's conduction edge, counts N from ½N₂ and O from ½O₂ at rest, and has Kumagai and Oba's correction for a charge's images. A level (q/q′) is the Fermi level at which those charges' lowest forms tie. Unless they say otherwise, levels are counted from the same method's conduction edge in the perfect cell, with its atoms at rest, so a positive one is in the band. The valence edge is that cell's highest filled level, and a level under it means that the holes would rather be in the band. Two charges' forms may lie at different places, and what is calculated from both then includes the energy of that move. The edges are from a 2×2×2 mesh through Γ. Electrons that spread over more than a quarter of the atoms are the band's, and give no value. Atoms' charges and spins, lengths and harmonic wavenumbers are r²SCAN's, the last with all but the defect's own atoms held. A free energy adds the ideal gases, those atoms' modes and an O₂'s spin states, less the chosen O's three modes for each O of the film that those atoms include or replace, and no other change in the film's vibrations or edges. To see whether the glass itself had relaxed, each of r²SCAN's forms was undone and relaxed, which can miss a gain. A form one hop away wasn't, and may include one. It's the end of a hop that was recorded, and others may end lower. In, Ga and Zn count as bonded to O, F or N within 2.65, 2.35 and 2.5 Å, and to Cl within 0.35 more. Two anions are bonded within 2.1 Å, or 2.3 with Cl. A metal's count of O leaves out an added O₂. Its bond to O is broken or made if it passes that length by 0.15 Å on both sides. Coordinates are in Å from the middle of the defect's anions, or from the O that has most of a lone hole, as are a form's distances to the chosen site and to other forms. The film's change leaves out any atom that is added or taken out, with its bonds.", "film's_making": "The film is modelled by 8 cubic, periodic and stoichiometric cells of 168 atoms, with no surface and no hydrogen of their own. A learned potential cooled each from a melt, at 10 K/ps from 1,900 to 700 K, in a swollen box that it then released, which left it less dense, with wider voids. r²SCAN relaxed the cells to zero pressure, though a cube keeps a shear stress of about 1 GPa, and aged them: it put a vacancy (neutral, and +2) or a proton at each O, or a hydride beside each metal atom, relaxed, undid that and relaxed again, and kept any form that was over 0.04 eV lower with no O–O or metal–metal bond. A wider search can still find lower ones. A sputtered or ALD film isn't made so, and its structure may differ.", "known_errors": "At 30 sites of ten such defects in three compositions, r²SCAN's search was repeated with up to twice the starts and other random shakes. Of their 55 forms, 51 kept their energy within 0.05 eV. The other four differed by 0.3 to 0.5 eV (20 to 35% of r²SCAN's mean gap), two each way, so a search can miss a lower form. In cells four times as large, relaxed again in r²SCAN at the lower cutoff and with no new search, 55 formation energies moved by 0.13 eV, and 39 levels by 0.12 (root mean squares; both about 9% of that gap). Those of charged added O, of two holes and of two trapped electrons moved by up to 0.5. At the same structures, 16 r²SCAN levels differed in VASP by 0.04 eV, and 47 formation energies by 0.08 (root mean squares; 3 and 6% of that gap). From each method's conduction edge, 27 two-electron levels of added O, and of N, F or Cl in an O's place, lay on average 0.60 eV higher in r²SCAN than in the RPA with G₀W₀'s edge, and 0.42 higher in HSE06 (20 and 14% of G₀W₀'s gap). DD-PBE0's and HISS's differed from the RPA's by 2 and 4% of it (root mean squares).", "lab_check": "No energy or level of this defect in an amorphous film was compared with a measurement, so those and their trends with composition are unchecked. In crystals, the enthalpies of making Zn₃N₂, GaN and InN from their metals' oxides and N₂, with O₂ given off, were compared with measured ones, at 298 K and with r²SCAN's harmonic modes. HSE06's were 8% too low (0.39 eV for each N; a root mean square), which misses our bar of 0.2 eV, DD-PBE0's 8%, r²SCAN's 6% and HISS's 3%. HSE06's changes between metals were off by 22% of the measured changes, within our bar of 50%. In crystalline ZnO, the (0/−1) level's depth under the conduction edge was compared with a measured optical threshold. HSE06's was 45% too shallow (0.95 eV), which misses our bar of 0.3 eV, r²SCAN's 72%, DD-PBE0's 30% and HISS's 27%, though a threshold can overstate a level's depth. There HSE06 puts most of the neutral form's hole on N, as is observed. The level's change between oxides is unchecked. HSE06's gap of amorphous InGaZnO₄ is 21% under measured ones, and DD-PBE0's and HISS's are 8 to 9% over.", "cell": {"atoms": "In24 Ga24 Zn24 O96", "side_Å": 13.84, "film's_density_g/cm³": 4.75}, "site": "cell 6, site 84 (InGa2Zn), an O that was chosen at random, apart from its cell's others", "that_O_in_the_perfect_film": {"its_metals_(and_how_many_O_each_has)": "Ga at 1.84 Å (4 O), Ga at 2.02 Å (5 O), In at 2.25 Å (6 O), Zn at 2.35 Å (5 O)", "Bader_charge_e": -1.32, "electron's_potential_energy_over_the_mean_at_O_eV": 0.06, "atoms_within_3.5_Å_of_it_xyz": "O 0.00 0.00 0.00; Ga -1.12 -1.12 0.93; Ga 1.49 -0.61 -1.21; In 1.36 1.36 1.17; Zn -1.75 1.57 0.18; O 2.69 0.07 0.18; O -0.59 2.02 1.78; O 0.80 -2.43 -1.23; O -2.51 0.13 1.33; O 1.15 0.60 -2.56; Ga 0.24 2.14 -2.08; O 1.31 2.64 -0.62; O -1.89 -2.48 -0.02; O -0.57 -1.83 2.52; O -1.49 2.47 -1.52; O 1.73 0.10 2.94"}, "cell's_gap_eV": {"r²SCAN": 1.45, "HSE06": 2.57, "DD-PBE0": 4.1, "HISS": 3.4, "HSE06, relaxed": 2.64}, "calculated_static_permittivity_in_the_correction": 8.0, "charges": [{"charge": "+1", "starting_structures": "33, of which 3 shared their charge with a band, or had no bond to hold it", "it_is": "N bonded to an O", "bonds": ["O–N at 1.541 Å"], "its_anions": [{"atom": "O", "its_metals_(and_how_many_O_each_has)": "Ga at 1.88 Å (4 O), Ga at 1.97 Å (4 O)", "Bader_charge_e": -0.87}, {"atom": "N", "its_metals_(and_how_many_O_each_has)": "Ga at 1.94 Å (3 O), Zn at 2.10 Å (4 O), In at 2.29 Å (5 O), Ga at 2.33 Å (4 O)", "Bader_charge_e": -0.96}], "from_the_chosen_site_Å": 0.89, "film's_change": {"furthest_move": "O by 1.44 Å", "move_over_0.5_Å": "1 O and 1 Zn", "bonds_broken": "1 Zn–O"}, "atoms_within_3.5_Å_xyz": "O 0.19 -0.05 -0.75; N -0.19 0.05 0.75; Ga 1.66 -1.06 -0.14; Ga 0.20 1.87 -1.20; Ga -1.19 -1.31 1.70; Zn -1.77 1.39 1.05; In 1.35 1.20 2.00; O 1.48 2.26 0.04; O -1.48 2.40 -0.70; O 0.90 -2.76 -0.19; O 2.73 -0.20 1.10; O -0.59 1.83 2.69; O -2.57 -0.09 2.25; O -1.90 -2.74 0.82", "its_own_atoms'_wavenumbers_cm⁻¹": [800, 590, 557, 379, 378, 302], "formation_energy_eV": {"r²SCAN": 5.39, "HSE06": 5.56, "DD-PBE0": 6.23, "HISS": 6.08, "HSE06, relaxed": 5.57}, "of_which_the_images'_correction_in_r²SCAN_eV": 0.16, "to_add_for_a_free_energy_eV": {"against": "1 bar of N₂ and 0.2 bar of O₂", "100 °C": -0.05}}, {"charge": "0", "starting_structures": "7, of which 1 shared their charge with a band, or had no bond to hold it", "its_anions": [{"atom": "N", "its_metals_(and_how_many_O_each_has)": "Ga at 1.89 Å (3 O), Ga at 1.91 Å (3 O), In at 2.20 Å (5 O)", "Bader_charge_e": -1.18, "spin": 0.76}], "atoms_with_at_least_0.1_of_the_hole's_spin": [{"atom": "N", "its_metals_(and_how_many_O_each_has)": "Ga at 1.89 Å (3 O), Ga at 1.91 Å (3 O), In at 2.20 Å (5 O)", "Bader_charge_e": -1.18, "spin": 0.76, "is_the_defect's_own_atom": true}], "from_the_chosen_site_Å": 0.53, "film's_change": {"furthest_move": "O by 0.94 Å", "move_over_0.5_Å": "3 O, 1 Zn and 1 Ga", "bonds_broken": "1 Ga–O and 1 Zn–O", "bonds_made": "1 In–O"}, "atoms_within_3.5_Å_xyz": "N 0.00 0.00 0.00; Ga -1.45 -0.86 0.86; Ga 0.68 -0.56 -1.70; In 1.10 1.62 1.00; O 2.77 0.37 0.79; O -0.01 0.60 -2.86; Zn -2.13 2.00 -0.01; O -0.88 2.39 1.51; O 0.30 -2.40 -1.76; O -2.77 0.49 1.08; O 1.17 2.61 -1.02; O -0.98 -1.50 2.49; O -2.20 -2.18 -0.16; O 1.27 0.59 3.01; Ga -0.07 2.34 -2.41; O 2.52 -1.05 -1.98", "formation_energy_eV": {"r²SCAN": 4.65, "HSE06": 4.7, "DD-PBE0": 4.72, "HISS": 4.74, "HSE06, relaxed": 4.69}}, {"charge": "−1", "starting_structures": "22", "it_is": "a nitride ion", "its_anions": [{"atom": "N", "its_metals_(and_how_many_O_each_has)": "Ga at 1.87 Å (3 O), Ga at 1.90 Å (3 O), Zn at 2.13 Å (4 O), In at 2.20 Å (5 O)", "Bader_charge_e": -1.6}], "from_the_chosen_site_Å": 0.06, "film's_change": {"furthest_move": "O by 0.87 Å", "move_over_0.5_Å": "1 O and 1 Ga", "bonds_broken": "1 Ga–O", "bonds_made": "1 In–O"}, "atoms_within_3.5_Å_xyz": "N 0.00 0.00 0.00; Ga -1.07 -1.15 1.01; Ga 1.03 -0.69 -1.43; Zn -1.58 1.42 0.13; In 1.32 1.27 1.22; O -0.62 2.09 1.80; O -2.49 0.11 1.43; O 1.39 2.53 -0.65; O 0.99 0.60 -2.75; O 0.58 -2.56 -1.51; Ga 0.25 2.18 -2.10; O -1.92 -2.49 0.06; O 3.01 0.07 1.01; O -0.62 -1.86 2.64; O -1.47 2.53 -1.52", "its_own_atoms'_wavenumbers_cm⁻¹": [730, 586, 393], "highest_filled_Kohn–Sham_level,_where_it's_over_the_valence_edge_and_lies_at_the_defect,_from_the_conduction_edge_eV": {"r²SCAN": -1.09, "HSE06": -2.02, "DD-PBE0": -3.47, "HISS": -2.75, "HSE06, relaxed": -2.09}, "formation_energy_eV": {"r²SCAN": 3.95, "HSE06": 3.72, "DD-PBE0": 3.19, "HISS": 3.64, "HSE06, relaxed": 3.68}, "of_which_the_images'_correction_in_r²SCAN_eV": 0.16, "to_add_for_a_free_energy_eV": {"against": "1 bar of N₂ and 0.2 bar of O₂", "100 °C": -0.05}}], "between_the_charges'_forms_in_r²SCAN_Å": {"+1 and 0": 1.3, "+1 and −1": 0.9, "0 and −1": 0.5}, "levels_from_the_conduction_edge_eV": {"(+1/−1)": {"r²SCAN": -0.72, "HSE06": -0.92, "DD-PBE0": -1.52, "HISS": -1.22, "HSE06, relaxed": -0.95}, "(+1/0)": {"r²SCAN": -0.74, "HSE06": -0.86, "DD-PBE0": -1.51, "HISS": -1.34, "HSE06, relaxed": -0.89}, "(0/−1)": {"r²SCAN": -0.71, "HSE06": -0.98, "DD-PBE0": -1.53, "HISS": -1.1, "HSE06, relaxed": -1.01}}, "those_levels_over_the_valence_edge_eV": {"(+1/−1)": {"r²SCAN": 0.72, "HSE06": 1.65, "DD-PBE0": 2.58, "HISS": 2.18, "HSE06, relaxed": 1.69}, "(+1/0)": {"r²SCAN": 0.71, "HSE06": 1.71, "DD-PBE0": 2.59, "HISS": 2.06, "HSE06, relaxed": 1.75}, "(0/−1)": {"r²SCAN": 0.74, "HSE06": 1.59, "DD-PBE0": 2.57, "HISS": 2.3, "HSE06, relaxed": 1.63}}, "correlation_energy_U,_the_second_electron's_level_less_the_first's_eV": {"r²SCAN": 0.04, "HSE06": -0.12, "DD-PBE0": -0.02, "HISS": 0.24, "HSE06, relaxed": -0.13}, "stablest_of_these_charges_at_the_conduction_edge,_before_any_hop": {"r²SCAN": "−1", "HSE06": "−1", "DD-PBE0": "−1", "HISS": "−1", "HSE06, relaxed": "−1"}, "those_methods_agree_on_it": true, "formation_energy_of_this_site's_bare_vacancy,_before_any_settling_elsewhere,_by_charge_eV": {"0": {"r²SCAN": 4.22, "HSE06": 4.06, "DD-PBE0": 4.27, "HISS": 4.53, "HSE06, relaxed": 4.06}}, "energy_of_filling_it_from_½N₂,_with_electrons_at_the_conduction_edge_eV": {"from charge 0 to −1": {"r²SCAN": -0.27, "HSE06": -0.35, "DD-PBE0": -1.08, "HISS": -0.89, "HSE06, relaxed": -0.38}}, "note_on_the_runs": "A run of rough relaxations has up to four, with the time of all and the steps of the longest.", "run_times": ["rough r²SCAN relaxations of a search, in our DFT code, 37 runs (168 atoms): 131 to 5,025 s each on 4 vCPUs (AMD EPYC, Intel Xeon).", "relaxations with a learned potential, and not DFT, 2 runs (168 atoms): 3 to 6 s each on one shared H100.", "r²SCAN relaxation and single point, in our DFT code, 4 runs (168 atoms): 246 to 732 s each on 8 vCPUs (AMD EPYC, Intel Xeon).", "single points in HSE06, DD-PBE0, HISS, with the search for lower states, in our DFT code, 3 runs (168 atoms): 47 to 144 s each on one H100.", "HSE06 relaxation and single point, in our DFT code, 4 runs (168 atoms): 25 to 51 s each on one H100.", "r²SCAN force constants by finite differences, in our DFT code, 3 runs (168 atoms): 374 to 692 s each on 8 vCPUs (AMD EPYC, Intel Xeon).", "the molecule N₂ in each method, with its modes, in our DFT code (2 atoms): 230 s on 8 vCPUs (AMD EPYC).", "the molecule O₂ in each method, in our DFT code (2 atoms): 75 s on one H200.", "rough r²SCAN relaxations of a search, in our DFT code (168 atoms): 63 s on 8 vCPUs (AMD EPYC).", "single points in HSE06, DD-PBE0, HISS, with the search for lower states, in our DFT code (168 atoms): 61 s on one H200.", "single points in r²SCAN, HSE06, DD-PBE0, HISS, with the search for lower states, in our DFT code (168 atoms): 139 s on one H200.", "single points in HSE06, with the search for lower states, in our DFT code (168 atoms): 41 s on one H200."]}